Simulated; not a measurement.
{"film": "amorphous In–Ga–Zn oxide (In:Ga:Zn = 1:2:1)", "defect": "one added H", "method": "Plane-wave PAW DFT in VASP 6.6.1, with the potentials In_d, Ga_d_GW, Zn, O and H, at 450 eV, in a periodic amorphous cell of about 72 metal atoms, made self-consistent at the one k-point (¼, ¼, ¼). Each run begins with a rough one in PBEsol, which in a charged cell gives a BRMIX warning, as it starts from neutral atoms. Every run is a single point at a structure that r²SCAN relaxed in our DFT code, in a cell that a learned potential had quenched. A defect's structure is a minimum from a search about one site. It needn't be the lowest there, nor its charge the stable one. The cell has one defect for about 100 O, and a uniform background cancels any charge. Its O are matched to the perfect film's by the least movement, which also names any vacant site, and a distance from the defect is from the nearest of that site and its H. r²SCAN and LAK are meta-GGAs, and HSE06 is a screened hybrid. A hyperfine coupling, as ESR or ENDOR sees it, is between the cell's one unpaired electron and a nucleus, with the atoms at rest, scalar relativity and no spin–orbit coupling. It has an isotropic (Fermi contact) part and a dipolar one, and its principal values include both. The core's polarisation is included for O, and left out for the metals. The nuclear g-factors are 5.586 for ¹H, −0.758 for ¹⁷O, 1.231 for ¹¹⁵In, 1.344 for ⁶⁹Ga and 0.350 for ⁶⁷Zn, from PySCF's table. An atom's spin is that within its own sphere, so the atoms' spins add up to less than one, and H's small sphere holds only about 37% of a neutral H atom's. The spread is the share of the atoms over which the spin lies, by the participation ratio of their spins' sizes. The pattern's standard deviation is that in field of all the ESR lines together, resolved splittings included, from the couplings of all the cell's In, Ga and H, taken as those isotopes, over all directions, at a g of 2 and in a much greater field. It isn't one line's width, and where one nucleus gives most of it, ESR may see separate lines. In, Ga and Zn count as bonded to O within 2.65, 2.35 and 2.5 Å, and to H within 2.45, 2.2 and 2.25, and H to O within 1.3.", "film's_making": "The film is modelled by 8 cubic, periodic and stoichiometric cells of 171 atoms, with no surface and no hydrogen of their own. A learned potential cooled each from a melt, at 10 K/ps from 1,900 to 700 K, at no pressure. r²SCAN relaxed the cells to zero pressure, though a cube keeps a shear stress of about 1 GPa, and aged them: it put a vacancy (neutral, and +2) or a proton at each O, or a hydride beside each metal atom, relaxed, undid that and relaxed again, and kept any form that was over 0.04 eV lower with no O–O or metal–metal bond. A wider search can still find lower ones. A sputtered or ALD film isn't made so, and its structure may differ.", "known_errors": "Such a form is almost never the stable one, and many sites have none. Of about 2,100, 99% lay over the mean of the two neighbouring charges in HSE06, and a neutral H atom by 1.7 to 3.2 eV. In eight small radicals in r²SCAN, each element's largest principal values were on average within 3% of those of PySCF with all electrons. In another, whose spin lies in a p orbital of O, r²SCAN's isotropic part there was 50% too large, and HSE06's 4%. At a Zn with spin in its d shell, the core's term that is left out can exceed the isotropic coupling. In six defects' cells in r²SCAN, four k-points moved the largest isotropic coupling by at most 3%, though in three the gap closed, so a larger cell, which wasn't tried, might not hold the electron so. LAK's and HSE06's values are at r²SCAN's structure, and would differ at their own. No second code has repeated a film.", "lab_check": "Against the largest principal values at ten nuclei, of interstitial Zn in ZnSe, H in CaF₂, muonium in MgO and the radicals ZnH, GaO and InO, HSE06's median miss was 5%, with eight within 30%, which passes our bars of 15% and three quarters. r²SCAN's was 5%, and LAK's 6%. But the only Ga and In among them, in GaO and InO, were 46 and 68% too small in HSE06, 30 and 44% in r²SCAN, and 10 and 12% in LAK. We found no measured coupling of a vacancy, or in a film.", "series": "Hyperfine couplings: added H atoms in amorphous In–Ga–Zn oxide (In:Ga:Zn = 1:2:1)", "cell": {"name": "cell 6, site 161", "atoms_with_no_defect": "In18 Ga36 Zn18 O99", "side_Å": 13.02, "film's_density_g/cm³": 5.66}, "charge": "0", "hydrogen_is": "H on metal", "atoms_within_4_Å_of_the_defect_or_described_below,_by_their_numbers_in_this_cell,_xyz_in_Å": "H 171: 0.00 0.00 0.00; Zn 59: 0.49 1.13 1.50; O 161: 0.91 1.96 -0.21; O 85: -1.24 0.50 2.22; Ga 23: -1.63 -1.24 1.80; O 142: 1.71 -0.24 2.16; O 162: 0.05 -0.57 -2.75; Ga 32: -0.65 2.76 -0.84; O 144: -0.19 -2.38 2.00; Ga 49: -1.07 -1.94 -2.30; O 72: 2.91 -0.02 -1.48; O 74: -2.54 2.09 0.05; O 87: -0.80 -3.09 -0.91; O 131: -3.09 -1.15 0.66; Zn 62: -2.82 0.91 -1.60; O 102: -1.46 2.01 -2.40; Ga 20: 1.82 -0.12 -2.95; O 99: -2.64 -0.98 -2.22; Ga 36: 1.15 -1.72 3.05; In 15: 3.18 1.79 -0.50; Zn 57: 0.41 -3.64 0.61; O 79: 0.73 2.73 2.57; Ga 42: -2.07 1.08 3.78", "about_this_form": ["This form is a minimum in r²SCAN, but not in HSE06. Relaxing it in HSE06 in our DFT code led to another structure, with a move of 0.4 Å. All values here, HSE06's included, are at r²SCAN's structure."], "electrons": "one fewer than O²⁻, OH⁻, H⁻ and H₂ need, as with a neutral H atom or a hole on O", "energy_over_the_mean_of_the_two_neighbouring_charges'_forms_(at_−1,_the_one_that_was_searched_as_H⁻_on_metal)_in_HSE06_in_dft,_which_is_positive_if_this_form_is_never_the_stable_one_eV": 2.08, "spin's_spread": {"r²SCAN": 0.018, "LAK": 0.019, "HSE06": 0.016}, "atom_with_the_most_spin_in_its_sphere": {"r²SCAN": "H 171", "LAK": "H 171", "HSE06": "H 171"}, "nuclei,_which_are_any_H_and_the_atoms_with_the_most_spin_or_contact_density": [{"nucleus": "¹H of atom 171", "neighbours_(and_how_many_O_each_metal_has)": "Zn at 1.94 Å (4 O); nearest O at 2.18 and 2.59 Å", "spin_in_s,_p_and_d": {"r²SCAN": "0.304 0.001 0.000", "LAK": "0.304 0.001 0.000", "HSE06": "0.316 0.000 0.000"}, "isotropic_coupling_MHz": {"r²SCAN": 1162, "LAK": 1155, "HSE06": 1192}, "principal_values_MHz": {"r²SCAN": [1160, 1163, 1164], "LAK": [1153, 1156, 1156], "HSE06": [1190, 1193, 1194]}}, {"nucleus": "¹⁷O of atom 161", "neighbours_(and_how_many_O_each_metal_has)": "Ga at 1.86 Å (5 O), Zn at 1.96 Å (4 O), In at 2.29 Å (5 O); H at 2.18 Å", "from_the_defect_Å": 2.18, "in_the_perfect_film": "Ga at 1.85 Å (5 O), Zn at 1.94 Å (4 O), In at 2.27 Å (5 O)", "moved_from_there_Å": 0.1, "spin_in_s,_p_and_d": {"r²SCAN": "0.008 0.139 0.000", "LAK": "0.009 0.153 0.000", "HSE06": "0.008 0.130 0.000"}, "isotropic_coupling_MHz": {"r²SCAN": -69, "LAK": -77, "HSE06": -64}, "principal_values_MHz": {"r²SCAN": [-42, -43, -123], "LAK": [-49, -49, -132], "HSE06": [-38, -38, -115]}}, {"nucleus": "¹⁷O of atom 85", "neighbours_(and_how_many_O_each_metal_has)": "Ga at 1.83 Å (4 O), Ga at 1.87 Å (4 O), Zn at 1.97 Å (4 O)", "from_the_defect_Å": 2.59, "in_the_perfect_film": "Ga at 1.84 Å (4 O), Ga at 1.88 Å (4 O), Zn at 1.97 Å (4 O)", "moved_from_there_Å": 0.09, "spin_in_s,_p_and_d": {"r²SCAN": "0.004 0.031 0.000", "LAK": "0.004 0.031 0.000", "HSE06": "0.004 0.029 0.000"}, "isotropic_coupling_MHz": {"r²SCAN": -33.7, "LAK": -34.0, "HSE06": -32.5}, "principal_values_MHz": {"r²SCAN": [-27.1, -27.4, -46.6], "LAK": [-27.8, -28.1, -46.1], "HSE06": [-26.2, -26.5, -44.6]}}, {"nucleus": "⁶⁷Zn of atom 59", "neighbours": "O at 1.95, 1.95, 1.96 and 1.97 Å; H at 1.94 Å; nearest metal Ga at 3.07 Å", "from_the_defect_Å": 1.94, "in_the_perfect_film": "O at 1.93, 1.94, 1.95 and 1.97 Å; nearest metal Ga at 3.10 Å", "moved_from_there_Å": 0.1, "spin_in_s,_p_and_d": {"r²SCAN": "-0.009 -0.004 0.045", "LAK": "-0.010 -0.006 0.047", "HSE06": "-0.008 -0.002 0.036"}, "isotropic_coupling_MHz": {"r²SCAN": -40.6, "LAK": -41.4, "HSE06": -35.9}, "principal_values_MHz": {"r²SCAN": [-30.4, -42.2, -49.4], "LAK": [-30.6, -43.0, -50.4], "HSE06": [-26.4, -37.8, -43.4]}}, {"nucleus": "⁶⁹Ga of atom 42", "neighbours": "O at 1.82, 1.82, 1.87 and 1.88 Å; nearest metal Ga at 3.08 Å", "from_the_defect_Å": 4.44, "in_the_perfect_film": "O at 1.81, 1.82, 1.87 and 1.88 Å; nearest metal Ga at 3.06 Å", "moved_from_there_Å": 0.06, "spin_in_s,_p_and_d": {"r²SCAN": "0.001 0.003 0.001", "LAK": "0.001 0.003 0.001", "HSE06": "0.001 0.003 0.001"}, "isotropic_coupling_MHz": {"r²SCAN": 20.8, "LAK": 19.9, "HSE06": 18.5}, "principal_values_MHz": {"r²SCAN": [17.9, 18.3, 26.2], "LAK": [17.1, 17.4, 25.3], "HSE06": [15.9, 16.1, 23.5]}}, {"nucleus": "⁶⁹Ga of atom 32", "neighbours": "O at 1.86, 1.91, 1.91, 2.03 and 2.20 Å; nearest metal Zn at 2.87 Å", "from_the_defect_Å": 2.96, "in_the_perfect_film": "O at 1.85, 1.92, 1.94, 2.05 and 2.14 Å; nearest metal Zn at 2.89 Å", "moved_from_there_Å": 0.1, "spin_in_s,_p_and_d": {"r²SCAN": "-0.001 -0.002 0.000", "LAK": "-0.002 -0.002 0.000", "HSE06": "-0.001 -0.002 0.000"}, "isotropic_coupling_MHz": {"r²SCAN": -24.5, "LAK": -32.7, "HSE06": -24.0}, "principal_values_MHz": {"r²SCAN": [-23.4, -24.6, -25.4], "LAK": [-31.3, -32.6, -34.1], "HSE06": [-23.2, -24.1, -24.8]}}, {"nucleus": "⁶⁹Ga of atom 23", "neighbours": "O at 1.83, 1.85, 1.85 and 1.85 Å; nearest metal In at 2.99 Å", "from_the_defect_Å": 2.72, "in_the_perfect_film": "O at 1.83, 1.84, 1.84 and 1.84 Å; nearest metal Ga at 3.06 Å", "moved_from_there_Å": 0.12, "spin_in_s,_p_and_d": {"r²SCAN": "-0.001 -0.002 0.002", "LAK": "-0.001 -0.002 0.001", "HSE06": "-0.001 -0.002 0.001"}, "isotropic_coupling_MHz": {"r²SCAN": -19.5, "LAK": -22.9, "HSE06": -21.0}, "principal_values_MHz": {"r²SCAN": [-17.5, -20.0, -20.8], "LAK": [-21.2, -23.4, -24.3], "HSE06": [-18.9, -21.8, -22.4]}}], "ESR_pattern's_standard_deviation_mT": {"whole": {"r²SCAN": 20.9, "LAK": 20.8, "HSE06": 21.4}, "without_the_nucleus_that_adds_most": {"r²SCAN": 2.0, "LAK": 2.3, "HSE06": 1.8}}, "run_times": ["r²SCAN single point with spin, and hyperfine couplings, in VASP (172 atoms): 2,499 s on 16 vCPUs (AMD EPYC).", "LAK single point with spin, and hyperfine couplings, in VASP (172 atoms): 2,773 s on 16 vCPUs (AMD EPYC).", "HSE06 single point with spin, and hyperfine couplings, in VASP (172 atoms): 4,331 s on 32 vCPUs (AMD EPYC)."]}